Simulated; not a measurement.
{"formula": "Ti2PdPt", "space_group": "P4/mmm", "property": "magnetic ground state among collinear orders", "method": {"name": "r²SCAN", "program": "dft", "known_error": "On metals with no moment on V to Ni or in an f shell in our tests, it told rightly whether a magnet has a net moment or is an antiferromagnet in 4 of 7, gave moments to 7 of 18 that have no magnetic order, and made weak magnets' moments several times too large. Its competing phases and elements may have used any of our builds. Put on one zero, their energies agreed within 0.13 meV per atom in nine of ten, but about one magnetic run in fifty ended in another state."}, "notes": ["The moments are spins alone, and a site's is that within a sphere whose radius is about 0.4 of its atom's shortest bond.", "The values with spin–orbit coupling rest on a further run, with no atom moved and the spins started along c. All the others leave it out.", "r²SCAN can give a metal moments that are too large, or that the real one lacks, and can choose the wrong order."], "caution": "Some of these results are doubtful; see the notes after them.", "structure": {"cell": {"a": 2.824, "c": 7.728}, "sites": [["Ti", "2g", 0, 0, 0.2517], ["Pd", "1c", 0.5, 0.5, 0], ["Pt", "1d", 0.5, 0.5, 0.5]], "relaxed_in": "r²SCAN", "starting_structure": "a calculated one from the Alexandria database"}, "values": {"magnetic_order": "antiferromagnetic", "kind_of_order_is_decided_in_this_method": true, "net_moment_μB_per_formula_unit": 0.0, "site_moments_μB": {"Ti": [0.64, -0.64]}, "with_spin_orbit": {"sizes_of_spin_moments_μB": {"Ti": 0.64}}, "without_it_on_the_same_k_points": {"sizes_of_spin_moments_μB": {"Ti": 0.64}}, "list_of_orders": [{"order": "the ground state's order (spins opposed in none of the Ti–Ti pairs at 2.82 Å, all at 3.84 Å and all at 3.90 Å)", "energy_meV_per_magnetic_atom": -7.1}, {"order": "spins opposed in none of the Ti–Ti pairs at 2.82 Å, all at 3.84 Å and none at 3.90 Å", "energy_meV_per_magnetic_atom": -5.5}, {"order": "spins opposed in none of the Ti–Ti pairs at 2.82 Å, none at 3.84 Å and all at 3.90 Å", "energy_meV_per_magnetic_atom": -2.0}, {"order": "parallel spins", "energy_meV_per_magnetic_atom": 0}]}, "ground_state": {"method": "r²SCAN", "program": "dft", "energy_above_hull_meV_per_atom": 33}, "notes_on_the_results": {"notes": ["By their coarse meshes of k-points, the list's energies can be several meV off.", "Spins are parallel out to 2.82 Å, and opposed in all of the Ti–Ti pairs at 3.84 Å and in all at 3.89 Å. The spins form alternating (001) layers, 3.9 Å apart.", "This is the lowest state found from 13 collinear starts. The list's distances and energies, per Ti, are from rougher runs with fewer k-points, on the structure relaxed from parallel spins. With the two compared states relaxed and with the full k-points, this state lies 9.4 meV per Ti below parallel spins. The list leaves out further states, from +32 up."]}}